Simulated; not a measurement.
{"material": "In₀.₁₂₅Al₀.₆₂₅Ga₀.₂₅N/GaN on GaN(0001)", "family": "junctions of wurtzite nitrides and oxides", "design": {"substrate": "GaN", "face": "0001", "first": "In0.125Al0.625Ga0.25N", "second": "GaN"}, "junction": "In₀.₁₂₅Al₀.₆₂₅Ga₀.₂₅N/GaN on GaN(0001)", "substrate": "GaN", "face": "0001", "method": "VASP. Each layer is strained to the substrate's lattice and relaxed in r²SCAN+rVV10. Its band edges are HSE06's, plus the shift that spin–orbit coupling gives the valence edge in r²SCAN. A superlattice of the two, relaxed in r²SCAN, lines them up. An alloy's conduction edge is the centre of its lowest unfolded valley.", "check_against_measurements": {"summary": "Against ten measured wurtzite junctions, all with GaN or ZnO as one side, changes in the barrier for holes were worse than predicting none. That comes from ScAlN on GaN, which missed a second-hand value (Jin et al., 2020, as quoted by Lonergan et al., 2026) by 0.79 eV. Our DFT code gives the same barrier within 0.01, and the cause is unchecked. Scandium was left out of these rules after that was seen. The other nine missed by 0.07 on average, where their measured barriers average only 0.11 and none is over 0.25, so they miss the bar too. Of four barriers for electrons, two came out at about half the measured value, and one at over twice it. Larger barriers are unchecked, and the gaps weren't scored.", "properties": {"barrier for electrons": {"bar": "missed, with only four measured junctions against the six needed, which were 0.18 eV off on barriers that average 0.33", "least_change_taken_as_resolved": "0.35 eV"}, "barrier for holes": {"bar": "missed, with an error in a change of 0.25 eV, or 0.09 without one junction with scandium, where predicting no change has 0.17 and the bar is half of that", "least_change_taken_as_resolved": "0.35 eV"}}, "failed": {"barrier for holes, counting one junction with scandium, which was then left out of the family": "an error in a change of 0.25 eV, against a bar of 0.09 and 0.17 for predicting no change"}}, "limits": "The atoms are at rest and the interfaces abrupt. Each layer is taken as coherent and uniform, whether or not it could be grown so. This method's gaps are mostly too small, by up to about 0.3 eV in cubic III–V compounds, 0.5 in cubic II–VI ones and 0.9 in ZnO, so it can close a narrow gap that is really open. On this polar face the layers' polarisation gives them fields. The barriers are the steps at the interfaces, without those. An alloy's small cell can split its top valence bands without any strain, which lifts its valence edge. The small cell also mixes the valleys, so the conduction edge can lie 0.3 eV above the cell's lowest level, and is then uncertain by about 0.1. The line-up is the mean over two cuts of the alloy's cell, of which the first is shown.", "definition": "A barrier is the step in energy that a carrier meets in passing from the first layer into the second, as the mean of the superlattice's two interfaces. For electrons it is the second layer's conduction edge less the first's, and for holes the first layer's valence edge less the second's.", "barriers_eV": {"HSE06": {"electrons": -0.333, "holes": -0.259}, "HSE06 with spin–orbit coupling": {"electrons": -0.333, "holes": -0.261}}, "alignment_as_calculated": "of type I, with both carriers in the second layer, though its smaller barrier is near enough to zero for the method's error to change the type", "fields_along_0001_in_the_superlattices_layers_MV_per_cm": [1.3, -2.0], "first_layer": {"material": "In0.125Al0.625Ga0.25N", "cell": "one special quasirandom structure of 32 atoms", "unstrained_a_by_Vegards_law_A": 3.177, "mean_strain_in_plane_percent": 0.16, "strain_along_growth_axis_percent": 0.13, "mean_tensile_stress_in_plane_GPa": 0.9, "mean_bond_lengths_A": {"Al–N": 1.907, "Ga–N": 1.953, "In–N": 2.095}, "band_gap_eV": {"HSE06": 3.817, "HSE06 with spin–orbit coupling": 3.817}, "HSE06_valleys_above_conduction_edge_eV": {"Γ": [0.0], "U": [1.69, 1.75, 1.69], "K": [2.22], "M": [2.5, 2.54, 2.47]}, "r2SCAN_splitting_of_top_two_valence_bands_by_strain_and_the_cells_low_symmetry_eV": 0.098, "structure_before_relaxing": {"cell_A": [[6.364, 0.0, 0.0], [-3.182, 5.511, 0.0], [0.0, 0.0, 10.222]], "symbols": ["In", "N", "Al", "N", "Al", "N", "Ga", "N", "Al", "N", "Al", "N", "Ga", "N", "Al", "N", "Ga", "N", "Al", "N", "Al", "N", "In", "N", "Al", "N", "Al", "N", "Ga", "N", "Al", "N"], "positions_A": [[0.0, 1.837, 1.278], [0.0, 1.837, 3.194], [1.591, 0.919, 3.833], [1.591, 0.919, 0.639], [0.0, 1.837, 6.389], [0.0, 1.837, 8.306], [1.591, 0.919, 8.945], [1.591, 0.919, 5.75], [-1.591, 4.593, 1.278], [-1.591, 4.593, 3.194], [0.0, 3.674, 3.833], [0.0, 3.674, 0.639], [-1.591, 4.593, 6.389], [-1.591, 4.593, 8.306], [0.0, 3.674, 8.945], [0.0, 3.674, 5.75], [3.182, 1.837, 1.278], [3.182, 1.837, 3.194], [4.773, 0.919, 3.833], [4.773, 0.919, 0.639], [3.182, 1.837, 6.389], [3.182, 1.837, 8.306], [4.773, 0.919, 8.945], [4.773, 0.919, 5.75], [1.591, 4.593, 1.278], [1.591, 4.593, 3.194], [3.182, 3.674, 3.833], [3.182, 3.674, 0.639], [1.591, 4.593, 6.389], [1.591, 4.593, 8.306], [3.182, 3.674, 8.945], [3.182, 3.674, 5.75]]}, "structure_after_relaxing": {"cell_A": [[6.364, 0.0, 0.0], [-3.182, 5.511, 0.0], [0.0, 0.0, 10.245]], "symbols": ["In", "N", "Al", "N", "Al", "N", "Ga", "N", "Al", "N", "Al", "N", "Ga", "N", "Al", "N", "Ga", "N", "Al", "N", "Al", "N", "In", "N", "Al", "N", "Al", "N", "Ga", "N", "Al", "N"], "positions_A": [[0.031, 1.86, 1.335], [-0.0, 1.828, 3.454], [1.598, 0.894, 3.884], [1.691, 0.83, 0.6], [0.014, 1.85, 6.331], [0.094, 1.943, 8.234], [1.607, 0.931, 8.895], [1.599, 0.934, 5.773], [-1.576, 4.593, 1.254], [-1.588, 4.59, 3.193], [-0.01, 3.686, 3.862], [0.008, 3.82, 0.58], [-1.601, 4.581, 6.391], [-1.6, 4.547, 8.353], [0.013, 3.689, 8.918], [-0.012, 3.657, 5.739], [3.166, 1.841, 1.328], [3.168, 1.829, 3.298], [4.756, 0.898, 3.88], [4.683, 0.83, 0.789], [3.166, 1.856, 6.341], [3.091, 1.956, 8.219], [4.762, 0.925, 8.925], [4.763, 0.946, 5.793], [1.579, 4.578, 1.31], [1.582, 4.574, 3.234], [3.184, 3.675, 3.81], [3.178, 3.714, 0.651], [1.598, 4.565, 6.359], [1.602, 4.447, 8.298], [3.171, 3.673, 8.951], [3.191, 3.644, 5.696]]}}, "second_layer": {"material": "GaN", "cell": "four atoms", "unstrained_a_by_Vegards_law_A": 3.182, "mean_strain_in_plane_percent": 0.0, "strain_along_growth_axis_percent": -0.0, "mean_tensile_stress_in_plane_GPa": 0.0, "mean_bond_lengths_A": {"Ga–N": 1.947}, "band_gap_eV": {"HSE06": 3.224, "HSE06 with spin–orbit coupling": 3.223}, "HSE06_valleys_above_conduction_edge_eV": {"Γ": [-0.0], "U": [2.18, 2.18, 2.18], "K": [3.11], "M": [3.15, 3.15, 3.15]}, "r2SCAN_splitting_of_top_two_valence_bands_eV": 0.004, "structure_before_relaxing": {"cell_A": [[3.182, 0.0, 0.0], [-1.591, 2.756, 0.0], [0.0, 0.0, 5.181]], "symbols": ["Ga", "N", "Ga", "N"], "positions_A": [[0.0, 1.837, 1.295], [0.0, 1.837, 3.238], [1.591, 0.919, 3.886], [1.591, 0.919, 0.648]]}, "structure_after_relaxing": {"cell_A": [[3.182, 0.0, 0.0], [-1.591, 2.756, 0.0], [0.0, 0.0, 5.181]], "symbols": ["Ga", "N", "Ga", "N"], "positions_A": [[0.0, 1.837, 1.291], [0.0, 1.837, 3.243], [1.591, 0.919, 3.881], [1.591, 0.919, 0.652]]}}, "superlattice_before_relaxing": {"cell_A": [[6.364, 0.0, 0.0], [-3.182, 5.511, 0.0], [0.0, 0.0, 30.91]], "symbols": ["In", "N", "Al", "N", "Al", "N", "Ga", "N", "Al", "N", "Al", "N", "Ga", "N", "Al", "N", "Ga", "N", "Al", "N", "Al", "N", "In", "N", "Al", "N", "Al", "N", "Ga", "N", "Al", "N", "In", "N", "Al", "N", "Al", "N", "Al", "N", "Ga", "N", "Al", "N", "Al", "N", "Al", "N", "Ga", "N", "Ga", "N", "Ga", "N", "Ga", "N", "Ga", "N", "Ga", "N", "Ga", "N", "Ga", "N", "Ga", "N", "Ga", "N", "Ga", "N", "Ga", "N", "Ga", "N", "Ga", "N", "Ga", "N", "Ga", "N", "Ga", "N", "Ga", "N", "Ga", "N", "Ga", "N", "Ga", "N", "Ga", "N", "Ga", "N", "Ga", "N"], "positions_A": [[0.031, 1.86, 1.335], [-0.0, 1.828, 3.454], [1.598, 0.894, 3.884], [1.691, 0.83, 0.6], [0.014, 1.85, 6.331], [0.094, 1.943, 8.234], [1.607, 0.931, 8.895], [1.599, 0.934, 5.773], [-1.576, 4.593, 1.254], [-1.588, 4.59, 3.193], [-0.01, 3.686, 3.862], [0.008, 3.82, 0.58], [-1.601, 4.581, 6.391], [-1.6, 4.547, 8.353], [0.013, 3.689, 8.918], [-0.012, 3.657, 5.739], [3.166, 1.841, 1.328], [3.168, 1.829, 3.298], [4.756, 0.898, 3.88], [4.683, 0.83, 0.789], [3.166, 1.856, 6.341], [3.091, 1.956, 8.219], [4.762, 0.925, 8.925], [4.763, 0.946, 5.793], [1.579, 4.578, 1.31], [1.582, 4.574, 3.234], [3.184, 3.675, 3.81], [3.178, 3.714, 0.651], [1.598, 4.565, 6.359], [1.602, 4.447, 8.298], [3.171, 3.673, 8.951], [3.191, 3.644, 5.696], [0.031, 1.86, 11.58], [-0.0, 1.828, 13.699], [1.598, 0.894, 14.129], [1.691, 0.83, 10.845], [-1.576, 4.593, 11.499], [-1.588, 4.59, 13.438], [-0.01, 3.686, 14.107], [0.008, 3.82, 10.825], [3.166, 1.841, 11.573], [3.168, 1.829, 13.543], [4.756, 0.898, 14.125], [4.683, 0.83, 11.034], [1.579, 4.578, 11.555], [1.582, 4.574, 13.48], [3.184, 3.675, 14.056], [3.178, 3.714, 10.896], [0.0, 1.837, 16.658], [-0.0, 1.837, 18.61], [1.591, 0.919, 19.249], [1.591, 0.919, 16.02], [0.0, 1.837, 21.839], [-0.0, 1.837, 23.791], [1.591, 0.919, 24.43], [1.591, 0.919, 21.201], [0.0, 1.837, 27.02], [-0.0, 1.837, 28.972], [1.591, 0.919, 29.61], [1.591, 0.919, 26.382], [-1.591, 4.593, 16.658], [-1.591, 4.593, 18.61], [-0.0, 3.674, 19.249], [0.0, 3.674, 16.02], [-1.591, 4.593, 21.839], [-1.591, 4.593, 23.791], [-0.0, 3.674, 24.43], [0.0, 3.674, 21.201], [-1.591, 4.593, 27.02], [-1.591, 4.593, 28.972], [-0.0, 3.674, 29.61], [0.0, 3.674, 26.382], [3.182, 1.837, 16.658], [3.182, 1.837, 18.61], [4.773, 0.919, 19.249], [4.773, 0.919, 16.02], [3.182, 1.837, 21.839], [3.182, 1.837, 23.791], [4.773, 0.919, 24.43], [4.773, 0.919, 21.201], [3.182, 1.837, 27.02], [3.182, 1.837, 28.972], [4.773, 0.919, 29.61], [4.773, 0.919, 26.382], [1.591, 4.593, 16.658], [1.591, 4.593, 18.61], [3.182, 3.674, 19.249], [3.182, 3.674, 16.02], [1.591, 4.593, 21.839], [1.591, 4.593, 23.791], [3.182, 3.674, 24.43], [3.182, 3.674, 21.201], [1.591, 4.593, 27.02], [1.591, 4.593, 28.972], [3.182, 3.674, 29.61], [3.182, 3.674, 26.382]]}, "superlattice_after_relaxing": {"cell_A": [[6.364, 0.0, 0.0], [-3.182, 5.511, 0.0], [0.0, 0.0, 30.91]], "symbols": ["In", "N", "Al", "N", "Al", "N", "Ga", "N", "Al", "N", "Al", "N", "Ga", "N", "Al", "N", "Ga", "N", "Al", "N", "Al", "N", "In", "N", "Al", "N", "Al", "N", "Ga", "N", "Al", "N", "In", "N", "Al", "N", "Al", "N", "Al", "N", "Ga", "N", "Al", "N", "Al", "N", "Al", "N", "Ga", "N", "Ga", "N", "Ga", "N", "Ga", "N", "Ga", "N", "Ga", "N", "Ga", "N", "Ga", "N", "Ga", "N", "Ga", "N", "Ga", "N", "Ga", "N", "Ga", "N", "Ga", "N", "Ga", "N", "Ga", "N", "Ga", "N", "Ga", "N", "Ga", "N", "Ga", "N", "Ga", "N", "Ga", "N", "Ga", "N", "Ga", "N"], "positions_A": [[-0.0, 1.834, 1.316], [0.001, 1.833, 3.44], [1.605, 0.905, 3.881], [1.688, 0.821, 0.631], [0.021, 1.858, 6.338], [0.097, 1.948, 8.237], [1.61, 0.934, 8.9], [1.604, 0.945, 5.768], [-1.577, 4.597, 1.303], [-1.584, 4.599, 3.218], [-0.0, 3.694, 3.858], [0.002, 3.82, 0.659], [-1.596, 4.587, 6.384], [-1.597, 4.551, 8.348], [0.014, 3.695, 8.922], [-0.003, 3.661, 5.734], [3.187, 1.822, 1.307], [3.186, 1.829, 3.283], [4.765, 0.91, 3.898], [4.678, 0.818, 0.626], [3.17, 1.862, 6.347], [3.094, 1.96, 8.222], [4.765, 0.931, 8.934], [4.769, 0.955, 5.801], [1.58, 4.598, 1.305], [1.589, 4.602, 3.228], [3.187, 3.681, 3.808], [3.183, 3.716, 0.72], [1.603, 4.571, 6.367], [1.605, 4.453, 8.302], [3.174, 3.678, 8.955], [3.191, 3.647, 5.694], [0.035, 1.867, 11.586], [-0.001, 1.831, 13.701], [1.595, 0.895, 14.133], [1.693, 0.832, 10.85], [-1.576, 4.595, 11.51], [-1.591, 4.585, 13.451], [-0.008, 3.684, 14.126], [0.008, 3.825, 10.826], [3.167, 1.847, 11.581], [3.165, 1.834, 13.548], [4.754, 0.893, 14.111], [4.685, 0.834, 11.043], [1.581, 4.578, 11.559], [1.581, 4.566, 13.481], [3.179, 3.674, 14.081], [3.181, 3.718, 10.896], [-0.008, 1.829, 16.625], [-0.005, 1.831, 18.592], [1.585, 0.915, 19.237], [1.595, 0.898, 16.014], [-0.003, 1.832, 21.833], [-0.001, 1.834, 23.791], [1.589, 0.917, 24.43], [1.588, 0.915, 21.196], [0.001, 1.84, 27.036], [0.001, 1.842, 29.01], [1.61, 0.907, 29.604], [1.59, 0.92, 26.39], [-1.6, 4.583, 16.667], [-1.598, 4.584, 18.617], [-0.003, 3.664, 19.241], [-0.009, 3.684, 16.01], [-1.592, 4.59, 21.832], [-1.591, 4.592, 23.79], [-0.001, 3.671, 24.426], [-0.002, 3.669, 21.198], [-1.595, 4.589, 27.014], [-1.597, 4.586, 28.965], [0.002, 3.7, 29.616], [0.0, 3.672, 26.385], [3.178, 1.834, 16.646], [3.178, 1.834, 18.604], [4.77, 0.914, 19.237], [4.756, 0.9, 16.001], [3.179, 1.831, 21.833], [3.181, 1.832, 23.791], [4.773, 0.918, 24.43], [4.771, 0.915, 21.195], [3.182, 1.845, 27.018], [3.184, 1.851, 28.975], [4.758, 0.906, 29.599], [4.775, 0.92, 26.391], [1.589, 4.584, 16.656], [1.589, 4.584, 18.61], [3.177, 3.666, 19.25], [3.18, 3.673, 15.98], [1.587, 4.59, 21.833], [1.588, 4.592, 23.791], [3.181, 3.672, 24.418], [3.179, 3.669, 21.204], [1.596, 4.588, 27.012], [1.601, 4.587, 28.964], [3.183, 3.68, 29.643], [3.183, 3.674, 26.371]]}, "run_times": ["r²SCAN+rVV10 relaxation of a strained layer in VASP, 2 runs (4 to 32 atoms): 84 to 1,411 s each on 16 vCPUs (Intel Xeon).", "r²SCAN and HSE06 levels of a strained layer in VASP, 2 runs (4 to 32 atoms): 319 to 1,730 s each on 16 vCPUs (AMD EPYC).", "r²SCAN levels of a strained layer, without and with spin–orbit coupling, in VASP, 2 runs (4 to 32 atoms): 88 to 815 s each on 16 vCPUs (AMD EPYC).", "r²SCAN relaxation of the superlattice in VASP, 2 runs (96 atoms): 1,773 to 2,166 s each on 60 vCPUs (Intel Xeon)."]}